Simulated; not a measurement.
{"material": "Ag(001) on TiN(110) (rock salt structure)", "family": "metal films on conducting carbides and nitrides", "design": {"metal": "Ag(001)", "substrate": "TiN(110)"}, "interface": "Ag(001) on TiN(110) (rock salt structure)", "metal_structure": "fcc", "model": "A clean film on a clean face, at 0 K. It is strained to a common cell with at least six of its atoms to a layer, and never to a smaller one or a multiple of that, even where the two lattices match, so it usually meets the face at many different sites. The work of adhesion is the work to part them, or twice the metal's surface energy if that is less. The contact angle follows from it by the Young–Dupré equation.", "method": "r²SCAN+rVV10 with PAW at 450 eV, in the DFT code. The learned potential PET-MAD searched for the face's reconstruction and the film's placing, and DFT relaxed the lowest that it found, with the ceramic's lower half held and the film's outer layers rigid. There is no dipole correction. Each material's crystal and surface energy, and an insulator's band edges, were calculated once beforehand, and aren't among this design's timed runs.", "check_against_measurements": {"summary": "The work of adhesion was compared with published wetting, mostly read at second hand (Samsonov 1980, Xiao 1996, Nicholas 1998, Frage 2002, and others). Nearly all is of liquid drops, whose works were divided by 0.78, the median ratio of the liquids' measured tensions to the calculated surface energies. Only six pairs on these crystals were scored, too few for a verdict. Changes between Ag, Cu, Co and Ni on TiN were 0.89 J/m² off, against 1.68 for predicting none. The one change of substrate was 2.7 J/m² off, against a single doubtful angle for Co on ZrN, so the least change is supported only for a change of metal. On TiN and TiC, Ag, Cu, Co and Sn came out 0.5 to 1.2 J/m² too high. Pairs that reacted in the laboratory or were disputed were left out, though some are allowed here, such as Co on TiC. The angle was not scored, and the height is unchecked. Those six are all on the rock salt structure. Two that were found later, Cu on Mo₂C and Ag on Ti₂SnC, were missed by 0.1 and 0.2 J/m². The second was calculated to wet fully, so its value is just twice silver's surface energy. The other structures are unchecked, as are films of Sb, Bi and compounds.", "properties": {"work of adhesion": {"bar": "missed, with an error in a change of 1.30 J/m² where at most 0.45 was allowed, on 4 independent changes where 8 were needed", "least_change_taken_as_resolved": "1.5 J/m²"}}}, "work_of_adhesion_J_per_m2": 1.93, "work_to_part_J_per_m2": 1.93, "work_to_part_before_sides_relax_J_per_m2": 2.04, "work_to_part_by_PET_MAD_J_per_m2": 1.56, "contact_angle_degrees": 61, "metal_surface_energy_J_per_m2": 1.29, "ceramic_surface_energy_mean_of_both_faces_J_per_m2": 3.23, "first_layer_above_highest_ceramic_atom_angstrom": 2.35, "first_layer_to_nearest_ceramic_atom": {"Ag–Ti": {"least_angstrom": 2.67, "mean_angstrom": 2.85}, "Ag–N": {"least_angstrom": 2.37, "mean_angstrom": 2.79}}, "area_angstrom2": 75.7, "film_principal_strains": [0.0367, -0.0225], "angle_as_laid_between_film_shortest_in_plane_bond_and_face_shortest_repeat_degrees": 19.5, "k_mesh": [3, 3, 1], "structure_relaxed_by_PET_MAD": {"cell_angstrom": [[2.988, 8.45, 0.0], [-8.963, 0.0, 0.0], [0.0, 0.0, 26.906]], "elements": ["Ti", "Ti", "Ti", "Ti", "Ti", "Ti", "N", "N", "N", "N", "N", "N", "Ti", "Ti", "Ti", "Ti", "Ti", "Ti", "N", "N", "N", "N", "N", "N", "Ti", "Ti", "Ti", "Ti", "Ti", "Ti", "N", "N", "N", "N", "N", "N", "Ti", "Ti", "Ti", "Ti", "Ti", "Ti", "N", "N", "N", "N", "N", "N", "Ti", "Ti", "Ti", "Ti", "Ti", "Ti", "N", "N", "N", "N", "N", "N", "Ti", "Ti", "Ti", "Ti", "Ti", "Ti", "N", "N", "N", "N", "N", "N", "Ag", "Ag", "Ag", "Ag", "Ag", "Ag", "Ag", "Ag", "Ag", "Ag", "Ag", "Ag", "Ag", "Ag", "Ag", "Ag", "Ag", "Ag", "Ag", "Ag", "Ag", "Ag", "Ag", "Ag", "Ag", "Ag", "Ag", "Ag", "Ag", "Ag", "Ag", "Ag", "Ag", "Ag", "Ag", "Ag"], "positions_angstrom": [[-4.482, 2.112, 5.639], [-4.482, 6.337, 5.639], [-1.494, 2.112, 5.639], [-1.494, 6.337, 5.639], [-7.469, 2.112, 5.639], [1.494, 6.337, 5.639], [-4.482, 0.001, 5.5], [-4.482, 4.226, 5.5], [-1.494, 0.001, 5.5], [-1.494, 4.226, 5.5], [-7.469, 0.001, 5.5], [1.494, 4.226, 5.5], [-2.988, 8.45, 6.86], [-5.976, 4.225, 6.86], [-0.001, 8.45, 6.86], [-2.988, 4.225, 6.86], [2.987, 8.45, 6.86], [-0.001, 4.225, 6.86], [-5.975, 2.112, 6.949], [-5.975, 6.338, 6.949], [-2.988, 2.112, 6.949], [-2.988, 6.338, 6.949], [-0.0, 2.112, 6.949], [-0.0, 6.338, 6.949], [-4.482, 2.113, 8.447], [-4.482, 6.338, 8.447], [-1.494, 2.113, 8.447], [-1.494, 6.338, 8.447], [-7.469, 2.113, 8.447], [1.494, 6.338, 8.447], [-4.482, 0.0, 8.447], [-4.482, 4.225, 8.447], [-1.494, 0.0, 8.447], [-1.494, 4.225, 8.447], [-7.469, 0.0, 8.447], [1.494, 4.225, 8.447], [-5.979, 0.001, 9.958], [-5.974, 4.228, 9.968], [-2.988, 0.002, 9.957], [-2.99, 4.226, 9.968], [-0.002, 0.001, 9.945], [-0.007, 4.224, 9.968], [-5.969, 2.116, 9.949], [-5.982, 6.337, 9.944], [-2.99, 2.116, 9.949], [-2.986, 6.336, 9.948], [0.006, 2.115, 9.945], [-0.007, 6.336, 9.948], [-4.495, 2.129, 11.548], [-4.487, 6.332, 11.506], [-1.497, 2.119, 11.509], [-1.487, 6.321, 11.543], [-7.449, 2.118, 11.535], [1.467, 6.331, 11.535], [-1.495, 8.449, 11.479], [-4.483, 4.229, 11.494], [1.493, 8.449, 11.466], [-1.5, 4.219, 11.495], [-4.482, 8.448, 11.466], [-7.474, 4.223, 11.491], [-2.987, 8.431, 12.806], [-5.984, 4.274, 12.862], [-0.003, 8.465, 12.805], [-2.993, 4.228, 12.874], [-5.975, 8.449, 12.783], [-0.002, 4.178, 12.863], [-5.967, 2.105, 12.87], [-5.985, 6.353, 12.884], [-2.973, 2.106, 12.888], [-3.006, 6.345, 12.888], [0.005, 2.096, 12.888], [-0.013, 6.346, 12.864], [-1.837, 11.882, 15.266], [0.785, 10.777, 15.125], [-5.444, 9.901, 15.178], [-2.815, 9.028, 15.403], [-0.29, 7.982, 15.41], [-6.606, 7.109, 15.194], [-3.864, 6.225, 15.11], [1.769, 13.568, 15.248], [-4.513, 12.725, 15.314], [-2.668, 13.733, 17.277], [-0.04, 12.732, 17.264], [2.577, 11.723, 17.27], [-3.698, 10.875, 17.337], [-1.003, 9.974, 17.335], [1.63, 8.976, 17.255], [-4.718, 8.03, 17.248], [-2.089, 7.028, 17.329], [0.61, 6.124, 17.334], [-1.876, 11.788, 19.369], [0.779, 10.849, 19.369], [-5.528, 9.91, 19.369], [-2.872, 8.971, 19.369], [-0.216, 8.032, 19.369], [-6.524, 7.093, 19.369], [-3.868, 6.154, 19.369], [1.775, 13.666, 19.369], [-4.532, 12.727, 19.369], [-2.706, 13.666, 21.406], [-0.05, 12.727, 21.406], [2.605, 11.788, 21.406], [-3.702, 10.849, 21.406], [-1.046, 9.91, 21.406], [1.609, 8.971, 21.406], [-4.698, 8.032, 21.406], [-2.042, 7.094, 21.406], [0.613, 6.155, 21.406]]}, "structure_relaxed_by_DFT": {"cell_angstrom": [[2.988, 8.45, 0.0], [-8.963, 0.0, 0.0], [0.0, 0.0, 26.906]], "elements": ["Ti", "Ti", "Ti", "Ti", "Ti", "Ti", "N", "N", "N", "N", "N", "N", "Ti", "Ti", "Ti", "Ti", "Ti", "Ti", "N", "N", "N", "N", "N", "N", "Ti", "Ti", "Ti", "Ti", "Ti", "Ti", "N", "N", "N", "N", "N", "N", "Ti", "Ti", "Ti", "Ti", "Ti", "Ti", "N", "N", "N", "N", "N", "N", "Ti", "Ti", "Ti", "Ti", "Ti", "Ti", "N", "N", "N", "N", "N", "N", "Ti", "Ti", "Ti", "Ti", "Ti", "Ti", "N", "N", "N", "N", "N", "N", "Ag", "Ag", "Ag", "Ag", "Ag", "Ag", "Ag", "Ag", "Ag", "Ag", "Ag", "Ag", "Ag", "Ag", "Ag", "Ag", "Ag", "Ag", "Ag", "Ag", "Ag", "Ag", "Ag", "Ag", "Ag", "Ag", "Ag", "Ag", "Ag", "Ag", "Ag", "Ag", "Ag", "Ag", "Ag", "Ag"], "positions_angstrom": [[-4.482, 2.112, 5.639], [-4.482, 6.337, 5.639], [-1.494, 2.112, 5.639], [-1.494, 6.337, 5.639], [-7.469, 2.112, 5.639], [1.494, 6.337, 5.639], [-4.482, 0.001, 5.5], [-4.482, 4.226, 5.5], [-1.494, 0.001, 5.5], [-1.494, 4.226, 5.5], [-7.469, 0.001, 5.5], [1.494, 4.226, 5.5], [-2.988, 8.45, 6.86], [-5.976, 4.225, 6.86], [-0.001, 8.45, 6.86], [-2.988, 4.225, 6.86], [2.987, 8.45, 6.86], [-0.001, 4.225, 6.86], [-5.975, 2.112, 6.949], [-5.975, 6.338, 6.949], [-2.988, 2.112, 6.949], [-2.988, 6.338, 6.949], [-0.0, 2.112, 6.949], [-0.0, 6.338, 6.949], [-4.482, 2.113, 8.447], [-4.482, 6.338, 8.447], [-1.494, 2.113, 8.447], [-1.494, 6.338, 8.447], [-7.469, 2.113, 8.447], [1.494, 6.338, 8.447], [-4.482, 0.0, 8.447], [-4.482, 4.225, 8.447], [-1.494, 0.0, 8.447], [-1.494, 4.225, 8.447], [-7.469, 0.0, 8.447], [1.494, 4.225, 8.447], [-5.978, 0.0, 9.977], [-5.973, 4.225, 9.988], [-2.984, -0.002, 9.978], [-2.988, 4.224, 9.987], [0.0, -0.001, 9.972], [-0.004, 4.224, 9.988], [-5.97, 2.113, 9.946], [-5.98, 6.34, 9.941], [-2.988, 2.115, 9.945], [-2.988, 6.334, 9.944], [0.005, 2.11, 9.941], [-0.005, 6.336, 9.945], [-4.497, 2.131, 11.535], [-4.489, 6.33, 11.49], [-1.491, 2.122, 11.493], [-1.478, 6.319, 11.529], [-7.439, 2.117, 11.52], [1.464, 6.333, 11.52], [-1.491, 8.45, 11.46], [-4.482, 4.228, 11.483], [1.493, 8.452, 11.453], [-1.498, 4.223, 11.483], [-4.477, 8.449, 11.453], [-7.471, 4.225, 11.473], [-2.981, 8.417, 12.813], [-5.989, 4.287, 12.86], [0.0, 8.477, 12.818], [-2.992, 4.231, 12.857], [-5.973, 8.451, 12.787], [0.008, 4.166, 12.859], [-5.966, 2.097, 12.851], [-5.985, 6.352, 12.887], [-2.976, 2.099, 12.879], [-2.999, 6.351, 12.881], [0.009, 2.1, 12.887], [-0.01, 6.352, 12.848], [-1.843, 11.839, 15.243], [0.791, 10.806, 15.106], [-5.452, 9.913, 15.164], [-2.827, 9.003, 15.413], [-0.272, 8.007, 15.428], [-6.608, 7.088, 15.169], [-3.87, 6.195, 15.091], [1.774, 13.609, 15.216], [-4.515, 12.719, 15.313], [-2.668, 13.711, 17.238], [-0.041, 12.73, 17.213], [2.577, 11.745, 17.233], [-3.705, 10.872, 17.307], [-1.009, 9.976, 17.305], [1.636, 8.987, 17.217], [-4.725, 8.014, 17.207], [-2.083, 7.023, 17.296], [0.618, 6.123, 17.305], [-1.874, 11.788, 19.293], [0.782, 10.849, 19.293], [-5.526, 9.91, 19.293], [-2.87, 8.971, 19.293], [-0.214, 8.032, 19.293], [-6.522, 7.093, 19.293], [-3.866, 6.154, 19.293], [1.777, 13.666, 19.293], [-4.53, 12.727, 19.293], [-2.704, 13.666, 21.331], [-0.048, 12.727, 21.331], [2.607, 11.788, 21.331], [-3.7, 10.849, 21.331], [-1.044, 9.91, 21.331], [1.611, 8.971, 21.331], [-4.696, 8.032, 21.331], [-2.04, 7.093, 21.331], [0.616, 6.154, 21.331]]}, "run_times": ["search of a film's placings with PET-MAD (108 atoms): 40 s on 16 vCPUs (AMD EPYC).", "r²SCAN+rVV10 relaxation of a slab, 5 runs (36 to 108 atoms): 25 to 210 s each on 16 vCPUs (AMD EPYC, Intel Xeon)."]}